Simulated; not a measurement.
{"formula": "Fr2NaTbI6", "space_group": "Fm-3m", "property": "relaxed structure and formation energy", "method": {"name": "r²SCAN+rVV10", "program": "our DFT code", "known_error": "On compounds with a large volume per atom in our tests, it missed measured formation enthalpies by 0.06 eV per atom and volumes by 1.7% on average."}, "notes": ["DFT took every step of the relaxation. No distortion of lower symmetry was looked for, except any that an order of spins or orbitals brings, so the crystal may be unstable against one.", "The values with spin–orbit coupling rest on a further run, with no atom moved. All the others leave it out. In our tests on six compounds, our DFT code and VASP differed by 0.01 eV per atom on average in the coupling's effect on the formation energy.", "The hull is built from a list of measured and predicted phases of these elements, in the same method. Most of those were relaxed by a learned potential and then loosely by DFT, which in a few left the potential's cell as it was.", "Our list of phases has no other structure of this formula, so none was compared.", "Nearly all the compounds of Fr from which the hull is built are copies of like elements' compounds, so a missing competing phase is likelier than usual.", "Tb is calculated as trivalent, with its 4f electrons held in the core, so their moment and levels are left out. Its PAW file is pslibrary's, regenerated with an added f projector that was set by agreement with VASP.", "Holding 4f in the core leaves false steps in formation energy from one lanthanide to the next. The energy above the hull mostly cancels these steps. A frozen 4f shell overstates the lanthanides' contraction. In our r²SCAN tests against measured cells, insulators' volumes were typically 2% too large with Pr or Nd and 1 to 2% too small with Dy to Tm, against 0.5% too large with Y, La or Lu.", "Francium has no stable isotope, so this crystal is radioactive.", "The gap in r²SCAN+rVV10 is usually too narrow, but the 4f levels that are left out, above all Pr's and Tb's, can really lie inside a wide gap, and make the real one narrower still.", "With spin–orbit coupling a gap in r²SCAN+rVV10 is usually too narrow, so it needn't be nearer the real one than the gap without.", "Its values with spin–orbit coupling are our DFT code's without it, plus the changes that VASP finds in r²SCAN, since our DFT code can't add it with our PAW files that hold 4f electrons in the core."], "structure": {"cell": {"a": 12.147}, "sites": [["Fr", "8c", 0.25, 0.25, 0.25], ["Na", "4a", 0, 0, 0], ["Tb", "4b", 0.5, 0.5, 0.5], ["I", "24e", 0.2528, 0, 0]], "relaxed_in": "r²SCAN+rVV10", "before_relaxation": {"source": "a guess, made by putting other elements into another crystal's structure, with its cell estimated from like compounds, by learned potentials and a fit to DFT's volumes", "space_group": "Fm-3m", "cell": {"a": 12.35}, "sites": [["Fr", "8c", 0.25, 0.25, 0.25], ["Na", "4a", 0, 0, 0], ["Tb", "4b", 0.5, 0.5, 0.5], ["I", "24e", 0.2554, 0, 0]]}}, "values": {"formation_energy_eV_per_atom": -1.672, "energy_above_hull_meV_per_atom": 4, "band_gap_eV": 3.59, "gap_is_direct": true, "least_direct_gap_eV": 3.59, "density_g_per_cm3": 5.15, "volume_Å3_per_atom": 44.8, "magnetic_order_without_4f_moments": "none", "formation_energy_with_spin_orbit_eV_per_atom": -1.652, "band_gap_with_spin_orbit_eV": 3.34, "least_direct_gap_with_spin_orbit_eV": 3.34, "dimensions_of_bonding": 3, "is_polar": false, "nearest_neighbours_Å": {"Tb–I": 3.0, "Na–I": 3.07, "Fr–I": 4.29}, "neighbours": {"Fr": "12 I at 4.29 Å [FrI₁₂ cuboctahedron]", "Na": "6 I at 3.07 Å [NaI₆ octahedron]", "Tb": "6 I at 3.00 Å [TbI₆ octahedron]", "I": "1 Tb at 3.00 Å, 1 Na at 3.07 Å and 4 Fr at 4.29 Å"}, "lowest_mixture_of_other_formulas": [{"formula": "Fr3Tb2I9", "space_group": "R-3c", "share_of_atoms": 0.467, "formation_energy_eV_per_atom": -1.717, "structure_is_by_analogy": true}, {"formula": "Fr3TbI6", "space_group": "P4_2/m", "share_of_atoms": 0.333, "formation_energy_eV_per_atom": -1.74, "structure_is_by_analogy": true}, {"formula": "NaI", "space_group": "Fm-3m", "share_of_atoms": 0.2, "formation_energy_eV_per_atom": -1.472, "structure_is_from": "the Materials Project"}], "energy_above_that_mixture_meV_per_atom": 4}, "notes_on_the_results": {"notes": ["Through its 6 I, Na shares corners with 6 Tb. Through its 6 I, Tb shares corners with 6 Na. That count leaves out Fr.", "The formation energy is relative to bcc Fr (a calculated form, as the solid has never been made), bcc Na, hcp Tb (taken without spin, though weak 5d moments would lower that metal by about 20 meV per atom in r²SCAN with 4f frozen) and solid I₂.", "The relaxed crystal is itself among the listed phases, one built by analogy with a form of Cs₂NaYI₆.", "No moments survive from a start with parallel spins.", "The band gap is direct, at Γ.", "In VASP's r²SCAN, the gap with spin–orbit coupling is 3.38 eV, against 3.64 eV without it. Its band edges weren't searched for again with spin–orbit coupling, so its gap with that may be too wide."]}, "run_times": {"relaxation_and_ground_state": ["Our DFT code, r²SCAN+rVV10 single point (10 atoms, 3×3×3 k-mesh, spin-polarised): 56 s on 4 vCPUs (Intel Xeon).", "Our DFT code, r²SCAN+rVV10 relaxation (10 atoms, 3×3×3 k-mesh, 8 steps): 3.2 min on 4 vCPUs (Intel Xeon).", "Our DFT code, r²SCAN+rVV10 relaxation (10 atoms, 5×5×5 k-mesh, 2 steps): 26 s on 16 vCPUs (Intel Xeon).", "Our DFT code, r²SCAN+rVV10 single point with band energies, 2 runs (10 atoms, 3×3×3 k-mesh): 46 s (bands at 2 k-points) and 61 s (bands at 22 k-points) on 4 vCPUs (Intel Xeon)."]}}